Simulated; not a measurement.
{"formula": "Cd4OF6", "space_group": "P4_2/nmc", "property": "Seebeck coefficient against doping and temperature", "of": {"carriers": "holes"}, "method": {"name": "Boltzmann equation at a constant relaxation time, on r²SCAN's bands with spin–orbit coupling", "program": "The DFT code and BoltzTraP2 26.3.1", "known_error": "In our only tests with gaps over 1 eV in r²SCAN, on three oxides and TiCoSb, whose gaps reach 2.2 eV, it fell short of all 14 measured coefficients, typically by a third."}, "notes": ["BoltzTraP2 interpolated the bands from 58 k-points that symmetry leaves distinct, and misses further points near the edges by about 2 meV.", "Each mass is that of one parabolic band with as many holes and the same conductivity or Seebeck coefficient.", "The values without an axis are for grains of all orientations side by side.", "While one sign of carrier conducts, the coefficient depends on how the relaxation time changes with energy, and not on its length. The second set of values has scattering in proportion to the density of states, which in doped crystals missed measurements by more, nearly always falling short, and sometimes had the wrong sign.", "Doping only moves the Fermi level in the static crystal's bands, which is crude at 10²¹ per cm³. Phonon drag and polarons are left out, and whether the crystal can be so doped or so heated isn't calculated.", "The remaining notes are on the crystal's structure and ground state.", "The gap of an oxide of Zn, Cd, In or tetravalent Sn in r²SCAN is often half the real one."], "caution": "Some of these results are doubtful; see the notes after them.", "structure": {"origin_choice": 2, "cell": {"a": 7.508, "c": 5.411}, "sites": [["Cd", "8g", 0.25, 0.002, 0.053], ["O", "2a", 0.75, 0.25, 0.75], ["F", "4d", 0.25, 0.25, 0.3232], ["F", "8f", 0.5372, 0.4628, 0.25]], "relaxed_in": "r²SCAN", "starting_structure": "a measured one from the Crystallography Open Database"}, "values": {"net_doping_per_cm3": [1e+18, 1e+19, 1e+20, 1e+21], "seebeck_coefficient_microvolt_per_K": {"300 K": [787, 589, 390, 194], "600 K": [838, 640, 442, 243], "900 K": [866, 668, 469, 270]}, "seebeck_coefficient_with_scattering_by_density_of_states_microvolt_per_K": {"300 K": [746, 548, 350, 156], "600 K": [816, 617, 419, 222], "900 K": [858, 659, 461, 264]}, "seebeck_coefficient_by_axis_microvolt_per_K": {"a": {"300 K": [786, 587, 389, 192], "600 K": [833, 634, 436, 236], "900 K": [857, 658, 460, 260]}, "c": {"300 K": [815, 617, 420, 230], "600 K": [908, 710, 512, 315], "900 K": [941, 742, 544, 346]}}, "conductivity_over_relaxation_time_1e18_per_ohm_m_s": {"300 K": [0.0038, 0.038, 0.38, 3.5], "600 K": [0.0024, 0.024, 0.24, 2.3], "900 K": [0.0017, 0.017, 0.17, 1.6]}, "conductivity_over_relaxation_time_by_axis_1e18_per_ohm_m_s": {"a": {"300 K": [0.0054, 0.054, 0.54, 5.0], "600 K": [0.0033, 0.033, 0.33, 3.1], "900 K": [0.0023, 0.023, 0.23, 2.2]}, "c": {"300 K": [0.00057, 0.0057, 0.057, 0.56], "600 K": [0.00055, 0.0055, 0.055, 0.55], "900 K": [0.00055, 0.0055, 0.055, 0.55]}}, "fermi_level_below_the_valence_band_top_eV": {"300 K": [-0.18, -0.12, -0.06, 0.0], "600 K": [-0.42, -0.3, -0.18, -0.06], "900 K": [-0.67, -0.49, -0.31, -0.13]}, "conductivity_mass_in_electron_masses": {"300 K": [7.5, 7.5, 7.5, 8.0], "600 K": [12, 12, 12, 12], "900 K": [16, 17, 17, 17]}, "seebeck_mass_in_electron_masses": {"300 K": [9.7, 9.7, 9.7, 9.1], "600 K": [7.2, 7.2, 7.2, 6.9], "900 K": [6.0, 6.0, 5.9, 5.7]}, "highest_power_factor_over_relaxation_time_1e10_W_per_m_K2_s": {"300 K": 13, "600 K": 13, "900 K": 12}, "doping_at_that_power_factor_per_cm3": {"300 K": 1e+21, "600 K": 1e+21, "900 K": 1e+21}, "seebeck_coefficient_at_that_power_factor_microvolt_per_K": {"300 K": 194, "600 K": 243, "900 K": 270}, "gap_of_these_bands_eV": 2.49}, "ground_state": {"method": "r²SCAN", "program": "dft", "energy_above_hull_meV_per_atom": 0, "magnetic_order": "none"}, "notes_on_the_results": {"notes": ["The holes are so heavy that they may hop rather than move in bands, which the calculation assumes.", "The bands have a gap of 2.49 eV, against a gap of 2.50 eV without spin–orbit coupling.", "Within 0.3 eV of their top, the valence bands have maxima at Z (one valley, shared by 2 bands), at Γ (one valley, 0.05 eV lower), at R (2 valleys, 0.14 eV lower), at M (one valley, 0.14 eV lower) and further off at other points. Valleys with a barrier of under 15 meV between them count as one.", "The highest power factor is sought among the dopings of 10¹⁷ to 10²¹ per cm³ that give the coefficient the carriers' own sign, and leave the Fermi level within 0.5 eV of the gap. At 300, 600 and 900 K it is still rising at one of those limits.", "The remaining notes are on the crystal's structure and ground state.", "Learned potentials relaxed some other structures of this formula and put them higher, and DFT didn't calculate them, so one may still be lower."]}, "run_times": {"this_property": ["r²SCAN+SOC single point with band energies, 3 runs (22 atoms, 45 k-points): from 19 s (bands at 17 k-points) to 61 s (bands at 49 k-points) on 16 vCPUs (Intel Xeon), summing to 2.1 min.", "BoltzTraP2, band interpolation and Boltzmann transport (22 atoms, 7 bands, 58 irreducible k-points): 4 s on 4 vCPUs (AMD EPYC).", "BoltzTraP2, band interpolation and search for valleys (22 atoms, 7 bands, 58 irreducible k-points): 3 s on 4 vCPUs (AMD EPYC).", "Together these used 35 vCPU-minutes."]}}